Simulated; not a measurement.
{"formula": "Y2Ru3Pd", "space_group": "R-3m", "property": "optical response and colour of a metal", "method": {"name": "r²SCAN", "program": "dft", "known_error": "In our tests on 21 metals, its reflectance near 633 nm missed the measured one by 4 percentage points in the median, but by 19 to 28 in copper, TiN and AuAl₂, and in an earlier test by 38 in VN."}, "notes": ["The spectrum is that of independent particles, without local fields or spin–orbit coupling. The free electrons' damping isn't calculated, but taken as 0.1 eV. The transitions between bands are smeared by 0.1 eV, and their lifetimes, which would smooth peaks and dips, are left out.", "A reflectance is a flat surface's at normal incidence, and the colour is that of its mirror reflection in daylight. They and ε are means over polarisations. The film is free-standing and has that mean ε, and the sunlight is AM1.5G. The sphere is far smaller than the wavelength, and a value for a range is a mean over photon energy.", "The lowest plasmon is taken as the first energy at which ε₁ rises through zero with an ε₂ under 2, or under 5 if that zero is sharp. The strongest peak of energy loss can lie far higher. Over 8 eV ε₁ often grazes zero, so the plasmon can be many eV wide, and another zero could have counted. Its energy hasn't been tested against measurement."], "values": {"unscreened_plasma_energy_of_free_electrons_eV": 3.46, "least_unscreened_plasma_energy_over_polarisations_eV": 1.44, "polarisation_of_plasmon_and_onset": "across c", "lowest_plasmon_eV": 9.92, "interband_onset_eV": null, "reflectance_percent": {"450 nm": 60, "550 nm": 69, "633 nm": 68, "650 nm": 68}, "permittivity_at_633_nm": {"ε1": -10, "ε2": 34}, "interband_ε2": {"0.5 eV": 54, "0.75 eV": 53, "1 eV": 63, "1.25 eV": 65, "1.5 eV": 51, "2 eV": 33, "3 eV": 16, "5 eV": 7.5}, "plasmonic_quality_−ε1/ε2_at_633_nm": 0.31, "colour_CIELAB": {"L*": 86, "a*": -3, "b*": 6, "C*": 7}, "sunlight_absorbed_by_an_opaque_piece_percent": 33, "daylight_through_a_10_nm_film_percent": 14, "width_of_hyperbolic_range_eV": 0.0, "absorption_of_a_small_sphere_in_water_um2_per_um3": {"400 to 700 nm": 12, "700 to 1350 nm": 2.6}, "mean_interband_ε2_from_800_to_2500_nm": 58}, "structure": {"cell": {"a": 5.218, "c": 13.629}, "sites": [["Y", "6c", 0, 0, 0.3805], ["Ru", "9d", 0.5, 0, 0.5], ["Pd", "3a", 0, 0, 0]], "relaxed_in": "r²SCAN", "starting_structure": "a guess, made by putting other elements into another crystal's structure, and relaxing or resizing it with learned potentials"}, "ground_state": {"method": "r²SCAN", "program": "dft", "energy_above_hull_meV_per_atom": 41, "magnetic_order": "none"}, "notes_on_the_results": {"notes": ["The free electrons' plasma energy is 3.46 eV (4.1 across c and 1.4 along c). The plasmon is given for light polarised across c, where the crystal conducts best. That polarisation's ε₁ first rises through zero at 0.51 eV, but with an ε₂ of 62 that is too damped to count as a plasmon. The lowest zero that is sharp, or has little loss, is the plasmon at 9.92 eV.", "Up to 8 eV, the mean ε₂ of the transitions between bands has a local peak of 67 at 1.2 eV. For light polarised across c, the ε₂ of the transitions between bands is already over 1 at 0.3 eV, the lowest energy that is looked at, so no onset is given. A clear window, in which it stays under 1 just above the plasmon, is looked for only where the plasmon lies under 5 eV.", "At 633 nm, depending on the polarisation, it reflects 70% across c and 63% along c, a contrast of 7 points.", "The absorption of a small sphere of it in water has no strong, clear peak between 0.5 and 5 eV, but rises to 70 μm² per μm³ by 5 eV. The sphere's plasmon needs ε₁ near −3.5 and a small ε₂.", "From 1.42 eV to 1.90 eV, ε₁ is negative for one polarisation and positive for another, and that is the widest of several such stretches. But to count as hyperbolic it has to be larger in size than ε₂ in both, and no such range is 0.05 eV wide. Within that stretch it comes nearest at 1.60 eV, where ε is −12 + 57i across c and 4.7 + 37i along c."]}, "run_times": {"this_property": ["r²SCAN single point with independent-particle optics (6 atoms, 9×9×9 k-mesh, 107 bands, k·p interpolation between the k-points): 95 s on 4 vCPUs (AMD EPYC)."]}}